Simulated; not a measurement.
{"formula": "BiPdTeO6", "space_group": "P-31c", "property": "dielectric response", "method": {"name": "r²SCAN finite displacements for the vibrations and the Born charges, by forces and Berry phases, and HSE06 perturbation theory for the electronic permittivity, at 0 K, in its magnetic order and averaged over that order's domains", "program": "dft", "known_error": "In our tests of this method on magnetic insulators in which HSE06 gave a value, most of them with a U, the electronic permittivity was typically 5% from the measured one (12 crystals, whose mean errors reached 10%), and the static one typically 7% (15, many measured at room temperature, whose mean errors reached 21%), but no tested crystal had a moment on a 4d or 5d metal."}, "notes": ["Perturbation theory here doesn't take r²SCAN with spin, so the electronic permittivity is HSE06's, on the same structure.", "The indices and the reflectance, at normal incidence, hold well below the gap and above the vibrations, and the polarisability is by Clausius and Mossotti's relation. A single permittivity is a mean over directions, and the single index and the reflectance follow from the mean electronic permittivity. The principal indices are listed lowest first, and the birefringence is their spread.", "Tensors have x along a and y in the plane of a and b, and a Born tensor is that of the atom at its site's listed position, with a row for each direction of the field.", "The listed frequencies are harmonic, at Γ and transverse, with each degenerate set given once. Stability away from Γ wasn't calculated.", "The values leave out spin–orbit coupling.", "The remaining notes are on the crystal's structure and ground state.", "r²SCAN can choose the wrong magnetic order, or give one to a crystal that really has none."], "caution": "Some of these results are doubtful; see the notes after them.", "values": {"static_permittivity": 22.3, "electronic_permittivity": 5.83, "ionic_permittivity": 16.5, "refractive_index": 2.42, "principal_refractive_indices": [2.273, 2.483, 2.483], "birefringence": 0.21, "reflectance_below_the_gap": 0.172, "electronic_polarisability_Å3_per_formula_unit": 17.8, "static_permittivity_tensor": [[20.2, 0, 0], [0, 20.2, 0], [0, 0, 26.6]], "electronic_permittivity_tensor": [[6.17, 0, 0], [0, 6.17, 0], [0, 0, 5.17]], "born_charges_e": [{"site": "Bi", "mean": 5.44, "tensor": [[4.96, 0.38, 0], [-0.38, 4.96, 0], [0, 0, 6.39]]}, {"site": "Pd", "mean": 2.62, "tensor": [[3.02, 0, 0], [0, 3.02, 0], [0, 0, 1.82]]}, {"site": "Te", "mean": 5.48, "tensor": [[6.22, 0, 0], [0, 6.22, 0], [0, 0, 4.0]]}, {"site": "O", "mean": -2.26, "tensor": [[-2.35, 0, 0.71], [-0.15, -2.39, -0.99], [0.59, -1.13, -2.03]]}], "infrared_active_frequencies_cm-1": [76, 99, 102, 161, 182, 204, 244, 295, 382, 446, 473, 510, 553, 593], "permittivity_that_each_adds": [0.03, 5.21, 5.21, 0.44, 0.03, 0.42, 0.77, 0.15, 0.48, 2.17, 0.78, 0.2, 0.29, 0.33], "other_optical_frequencies_cm-1": [92, 118, 139, 171, 214, 268, 275, 297, 301, 336, 408, 463, 510, 514, 518, 574, 637, 646, 654, 659], "highest_polar_longitudinal_frequency_cm-1": 658}, "structure": {"cell": {"a": 5.308, "c": 9.894}, "sites": [["Bi", "2b", 0, 0, 0], ["Pd", "2c", "1/3", "2/3", 0.25], ["Te", "2d", "2/3", "1/3", 0.25], ["O", "12i", 0.0218, 0.3739, 0.6398]], "relaxed_in": "r²SCAN", "starting_structure": "a calculated one from the Alexandria database"}, "ground_state": {"method": "r²SCAN", "program": "dft", "energy_above_hull_meV_per_atom": 7, "magnetic_order": "antiferromagnetic"}, "notes_on_the_results": {"notes": ["Of the 16.5 that the ions add to the mean permittivity, 5.21 comes from the vibration at 102 cm⁻¹ (kinetic energy 61% Bi, 16% Pd, 13% Te and 11% O), 5.21 from that at 99 cm⁻¹ (57% Bi, 21% O and 18% Pd) and 2.17 from that at 446 cm⁻¹ (86% O). The polar vibrations' mean frequency, weighted by what each adds and taken over inverse squares, is 123 cm⁻¹.", "The lowest optical vibration's kinetic energy is 98% Bi, and the highest one's 100% O.", "Where the gap without exact exchange is narrow or closed, as it is here, HSE06's electronic permittivity can be far off.", "The structure's symmetry forbids piezoelectricity.", "For comparison, the crystal was relaxed again and calculated wholly in PBEsol, with a U of 3.5 eV on Pd. Its volume there is 0.4% smaller. Its gap on the k-mesh is then 0.50 eV. That gives a mean electronic permittivity of 8.40 and a static one of 23.9, with the lowest vibration at 78 cm⁻¹. That relaxation, and any run in PBEsol with phonons or Berry phases, count in this record's times, but not in its values.", "The remaining notes are on the crystal's structure and ground state.", "A distortion to a lower symmetry strains the crystal by up to 1.9% and shifts atoms by up to 0.06 Å, which is averaged out in the structure that is given.", "Without a U, the gap in r²SCAN of a compound with moments on an open d shell can be several times too narrow."]}, "run_times": {"this_property": ["r²SCAN finite-difference Γ-point phonons with their ground state (18 atoms, 160 k-points, spin-polarised): 16 min on 16 vCPUs (AMD EPYC).", "r²SCAN single point with Berry-phase polarisation, 28 runs (18 atoms, 196 k-points, spin-polarised): 25 to 46 s each on 16 vCPUs (AMD EPYC), summing to 19 min.", "HSE06 single point (18 atoms, 40 k-points, spin-polarised): 70 s on 16 vCPUs (AMD EPYC).", "HSE06 DFPT permittivity and Born charges with their ground state (18 atoms, 40 k-points, further k-points of its own for the field's response, spin-polarised): 7.8 min on 32 vCPUs (AMD EPYC).", "PBEsol+U single point, 8 runs (18 atoms, spin-polarised): from 13 s (24 k-points, light settings) to 25 s (48 k-points) on 4 vCPUs (AMD EPYC), summing to 2.5 min.", "PBEsol+U single point (18 atoms, 192 k-points, spin-polarised): 24 s on 16 vCPUs (AMD EPYC).", "PBEsol+U search for the lowest filling of the orbitals, 2 runs (18 atoms, 12 k-points, spin-polarised, light settings): 9 to 11 s each on 4 vCPUs (AMD EPYC).", "PBEsol+U relaxation, 2 runs (18 atoms, spin-polarised): 26 s (160 k-points, 2 steps) and 37 s (75 k-points, 9 steps) on 16 vCPUs (AMD EPYC).", "PBEsol+U single point with band energies, 2 runs (18 atoms, 160 k-points, spin-polarised): 27 s (bands at 15 k-points) and 41 s (bands at 162 k-points) on 16 vCPUs (AMD EPYC).", "PBEsol+U DFPT Γ-point phonons, permittivity and Born charges with their ground state (18 atoms, 160 k-points, further k-points of its own for the field's response, spin-polarised): 7.3 min on 16 vCPUs (AMD EPYC).", "Together these used 16 vCPU-hours."]}}